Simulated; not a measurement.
{"formula": "Hf3Zn3C", "space_group": "Fd-3m", "property": "Bader charges", "method": {"name": "r²SCAN, with Bader's analysis of the density", "program": "our DFT code", "known_error": "In our tests on over 100 crystals, our DFT code's and VASP's mean charges of an element differed by 0.01 e in the median, and by about 0.3 e at most, in perchlorates, where our DFT code's match a calculation with all the electrons."}, "notes": ["Sites are numbered by element in the order of the structure's list, and are given only where an element's atoms differ by 0.05 e or more.", "A Bader charge is not an oxidation state: in a salt it's usually smaller, and in an alloy it also counts how the atoms share the space.", "Our own script averages the atoms' charges, and gives any maximum of the density on a bond between two like atoms of a non-metal or metalloid to those atoms.", "Electrons between the atoms, as in an electride, count as an atom's unless the density has a maximum there.", "The values leave out spin–orbit coupling."], "values": {"mean_charges_e": {"Hf": 1.49, "Zn": -0.7, "C": -2.35}, "charges_of_unlike_sites_e": {"Zn1": -0.66, "Zn2": -0.73}, "mean_basin_volumes_Å3": {"Hf": 14.7, "Zn": 17.0, "C": 14.1}}, "structure": {"origin_choice": 2, "cell": {"a": 12.036}, "sites": [["Hf", "48f", 0.4354, 0.125, 0.125], ["Zn", "16c", 0, 0, 0], ["Zn", "32e", 0.206, 0.206, 0.206], ["C", "16d", 0.5, 0.5, 0.5]], "relaxed_in": "r²SCAN", "starting_structure": "a calculated one from the Materials Project"}, "ground_state": {"method": "r²SCAN", "program": "our DFT code", "energy_above_hull_meV_per_atom": 0, "magnetic_order": "none"}, "run_times": {"this_property": ["Our DFT code, r²SCAN single point with Bader charges (28 atoms, 6×6×6 k-mesh): 29 s on 16 vCPUs (AMD EPYC)."]}}